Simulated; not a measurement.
{"formula": "La2MgMoO6", "space_group": "P2_1/c", "property": "effective masses", "method": {"name": "r²SCAN+U without spin–orbit coupling or phonons, as the bare bands' conductivity masses, averaged over each edge's carriers at 300 K", "program": "The DFT code and BoltzTraP2 26.3.1"}, "notes": ["A carrier's mass is the harmonic mean over directions.", "The distance to the next band is the least at one k-point, among the states within 0.1 eV of the edge.", "The moments are held in their order, which a real crystal may have lost at 300 K. Another order, even of nearly the same energy, can halve or double a heavy mass.", "Values are capped at 50 mₑ. A heavier mass is only rough, and the interpolation's noise can make it far too light.", "These masses can depend strongly on the U, and with the same U two codes differed by a quarter in one of our tests. Real carriers in such a crystal may hop as small polarons, which are left out.", "The remaining notes are on the crystal's structure and ground state.", "The gap in r²SCAN+U may be too narrow, but a U on Mo or W can also open a gap in a crystal that is really a metal.", "r²SCAN+U can choose the wrong magnetic order, or give one to a crystal that really has none."], "caution": "Some of these results are doubtful; see the notes after them.", "structure": {"cell": {"a": 5.643, "b": 5.705, "c": 9.675, "beta": 125.12}, "sites": [["La", "4e", 0.2356, 0.0417, 0.7477], ["Mg", "2a", 0, 0, 0], ["Mo", "2d", 0.5, 0, 0.5], ["O", "4e", 0.1556, 0.2099, 0.4508], ["O", "4e", 0.25, 0.7159, 0.4536], ["O", "4e", 0.342, 0.0222, 0.2538]], "relaxed_in": "r²SCAN+U (U = 2.7 eV on Mo)", "starting_structure": "a calculated one from the Alexandria database"}, "values": {"electron_mass_mₑ": 26, "electron_masses_by_direction_mₑ": {"at 6° from a": 21, "at 6° from the normal to the ab plane": 21, "along b": "over 50"}, "electron_density_of_states_mass_mₑ": 10, "effective_density_of_conduction_states_at_300_K_per_cm3": 8e+20, "distance_to_the_next_conduction_band_of_its_spin_eV": 0.0, "hole_mass_mₑ": 6.3, "hole_masses_by_direction_mₑ": {"at 15° from a": 3.1, "along b": 10, "at 15° from the normal to the ab plane": 16}, "hole_density_of_states_mass_mₑ": 7.4, "effective_density_of_valence_states_at_300_K_per_cm3": 5.1e+20, "distance_to_the_next_valence_band_of_its_spin_eV": 0.0}, "ground_state": {"method": "r²SCAN+U", "program": "dft", "energy_above_hull_meV_per_atom": 0, "magnetic_order": "antiferromagnetic"}, "notes_on_the_results": {"notes": ["Electrons: 20.9 mₑ at 6° from a, 21.3 at 6° from the normal to the ab plane and 53 along b, with a harmonic mean of 26.3. Their density-of-states mass, with all bands and valleys, is 10.1 mₑ. At the edge's own wavevector, the next band of its spin lies 0.11 eV higher. Among the states within 0.1 eV of the edge, that vertical distance falls to zero.", "The magnetic cell is twice as large as the crystal's primitive cell. That folds the bands, so the next band can be the same one, brought from another wavevector."], "on_the_method": {"known_error": "We have no test on magnets or on bands as narrow as its electrons' and holes', whose masses depend strongly on the functional and the U, and whose real carriers often hop as small polarons."}}, "run_times": {"this_property": ["r²SCAN+U single point with band energies, 6 runs (40 atoms, 96 k-points, spin-polarised): from 88 s (bands at 1 k-point) to 9.1 min (bands at 320 k-points) on 16 vCPUs (AMD EPYC), summing to 34 min.", "BoltzTraP2, band interpolation and Boltzmann transport (40 atoms, 12 bands, 380 irreducible k-points): 5 s on 4 vCPUs (AMD EPYC).", "Together these used 9.1 vCPU-hours."]}}